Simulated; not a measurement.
{"formula": "SrAgSeF", "space_group": "P4/nmm", "property": "relaxed structure and formation energy", "method": {"name": "r²SCAN", "program": "dft", "known_error": "On compounds other than oxides and halides in our tests, it missed measured formation enthalpies by 0.06 eV per atom and volumes by 1.6% on average. Its competing phases and elements may have used one too. Put on one zero, their energies agreed within 0.13 meV per atom in nine of ten, but about one magnetic run in fifty ended in another state."}, "notes": ["A learned potential took the relaxation's first steps, and DFT finished it. No distortion of lower symmetry was looked for, except any that an order of spins or orbitals brings, so the crystal may be unstable against one.", "The hull is built from a list of measured and predicted phases of these elements, in the same method. Most of those were relaxed by a learned potential and then loosely by DFT, which in a few left the potential's cell as it was.", "In our tests the cohesive energies of 22 transition metals missed by 0.4 eV per atom on average, and a compound carries its elements' errors in proportion.", "Our list of phases has no other structure of this formula, so none was compared.", "r²SCAN puts Cu's and Ag's filled d levels too high, so such a compound's gap is typically 0.6 to 1.1 eV too narrow, and can close."], "structure": {"origin_choice": 2, "cell": {"a": 4.159, "c": 9.329}, "sites": [["Ag", "2a", 0.75, 0.25, 0], ["Sr", "2c", 0.25, 0.25, 0.3523], ["Se", "2c", 0.25, 0.25, 0.8025], ["F", "2b", 0.75, 0.25, 0.5]], "relaxed_in": "r²SCAN", "before_relaxation": {"source": "a calculated one, made by putting other elements into a structure from the Materials Project or the Crystallography Open Database and relaxing it with the learned potential PET-OMat", "space_group": "P4/nmm", "origin_choice": 2, "cell": {"a": 4.215, "c": 9.339}, "sites": [["Ag", "2a", 0.75, 0.25, 0], ["Sr", "2c", 0.25, 0.25, 0.3502], ["Se", "2c", 0.25, 0.25, 0.8031], ["F", "2b", 0.75, 0.25, 0.5]]}}, "values": {"formation_energy_eV_per_atom": -2.264, "energy_above_hull_meV_per_atom": 0, "cohesive_energy_eV_per_atom": 4.28, "band_gap_eV": 1.55, "gap_is_direct": true, "least_direct_gap_eV": 1.55, "density_g_per_cm3": 6.04, "volume_Å3_per_atom": 20.17, "magnetic_order": "none", "dimensions_of_bonding": 3, "is_polar": false, "nearest_neighbours_Å": {"Sr–F": 2.49, "Ag–Se": 2.78}, "neighbours": {"Ag": "4 Se at 2.78 Å and 4 Ag at 2.94 Å [AgSe₄ tetrahedron, angles 97 to 116°]", "Sr": "4 F at 2.49 Å and 4 Se at 3.28 Å", "Se": "4 Ag at 2.78 Å and 4 Sr at 3.28 Å", "F": "4 Sr at 2.49 Å"}, "shortest_distances_of_other_pairs_Å": {"Ag–Sr": 3.89}, "lowest_mixture_of_other_formulas": [{"formula": "Ag2Se", "space_group": "P2_12_12_1", "share_of_atoms": 0.375, "formation_energy_eV_per_atom": -0.132, "structure_is_from": "the Materials Project"}, {"formula": "SrF2", "space_group": "Fm-3m", "share_of_atoms": 0.375, "formation_energy_eV_per_atom": -4.24, "structure_is_from": "the Materials Project"}, {"formula": "SrSe", "space_group": "Fm-3m", "share_of_atoms": 0.25, "formation_energy_eV_per_atom": -2.376, "structure_is_from": "the Materials Project"}], "energy_above_that_mixture_meV_per_atom": -30}, "notes_on_the_results": {"notes": ["Through its 4 Se, Ag shares edges with 4 Ag and 4 Sr, and corners with 4 Ag (Ag–Se–Ag 97°) and 8 Sr. Through its 4 Se and 4 F, Sr shares faces with 4 Sr, edges with 4 Ag and 4 Sr, and corners with 8 Ag and 4 Sr.", "The formation energy is relative to fcc Ag, fcc Sr (ferromagnetic in r²SCAN, unlike the real metal; the moments lower that metal by about 8 meV per Sr atom), trigonal Se and F₂ molecules.", "The relaxed crystal is itself among the listed phases, one from Alexandria.", "No moments survive from a start with parallel spins.", "The band gap is direct, at Γ."]}, "run_times": {"relaxation_and_ground_state": ["r²SCAN single point, 2 runs (8 atoms): 12 s (64 k-points, spin-polarised) and 13 s (256 k-points) on 4 vCPUs (AMD EPYC).", "r²SCAN relaxation (8 atoms, 64 k-points, 6 steps): 12 s on 4 vCPUs (AMD EPYC).", "r²SCAN single point with band energies, 2 runs (8 atoms, 64 k-points): 4 s (bands at 3 k-points) and 8 s (bands at 58 k-points) on 4 vCPUs (AMD EPYC).", "Together these used 3.3 vCPU-minutes."]}}